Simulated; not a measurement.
{"material": "amorphous Hf₈₄Si₁₀La₆ oxide", "family": "optical oxide films and glasses", "design": {"base": "Hf", "second": "Si", "second_percent": 10, "third": "La", "third_percent": 6, "fourth": null, "fourth_percent": 0}, "nominal_atomic_percent": {"Hf": 28.28, "La": 2.02, "O": 66.33, "Si": 3.37}, "method": "One cell of this glass, which learned potentials quenched from the melt and DFT then relaxed. One cell's values scatter about the glass's. Springs kept the hot anions from pairing. So fast a quench leaves more disorder than a real glass has, and the composition may really crystallise or unmix. VASP then calculated the cells in r²SCAN+rVV10 at one k-point, without spin. A cell counts as relaxed if no force is over 0.15 eV/Å. A learned potential proposes how the ions follow a strain or a field, and directions in which it slides are pinned. That can leave one cell's modulus a fifth too high. The moduli are Voigt's averages, an upper bound. Neighbours are counted within 1.32 times the cation's usual distance to its three nearest anions, and their means are over the cations. The mean bond length averages each kind of bond's median. The formation energy is from the elements' crystals and molecules, whose runs had their own cutoff and k-meshes, with no correction. The electrons' responses are plain r²SCAN's. The spectrum is of independent electrons on a finer mesh, with the empty bands raised by HSE06's shift. Tauc's line is fitted where α is 30,000 to 200,000 per cm, and no gap is given where it ends well below the cells' lowest transitions. The index is at 633 nm, from ε∞ in a finite field, with that spectrum's dispersion.", "check_against_measurements": {"summary": "Against measurements on dense films and bulk glasses of oxides and oxynitrides, this method's mean error, and its root-mean-square error in a change, were: density 1% low and 5% (45 cases); Young's modulus 18% low and 21% (29 cases); index 1% high and 3% (34 cases); dielectric constant κ 3% low and 37% (76 cases); Tauc gap 13% low and 23% (31 cases, and 1 with no value). Over amorphous materials of all sorts, they were 1% high and 2% for 50 bond lengths, and 1% high and 13% for 53 coordination numbers. No formation energy or thermal conductivity was compared.", "properties": {"density": {"bar": "met", "least_change_taken_as_resolved": "12%"}, "Young's modulus": {"bar": "missed, with an error in a change of 21% (23% among films), against a bar of 11% and 64% for predicting no change", "least_change_taken_as_resolved": "26%"}, "refractive index": {"bar": "missed, with an error in a change of 4.1% among films, against a bar of 3.5% and 19% for predicting no change", "least_change_taken_as_resolved": "7%"}, "dielectric constant κ": {"bar": "missed, with an error in a change of 37% (45% among films), against a bar of 15% and 90% for predicting no change", "least_change_taken_as_resolved": "57%"}, "Tauc gap": {"bar": "missed, with an error in a change of 23%, against a bar of 9% and 39% for predicting no change", "least_change_taken_as_resolved": "26%"}, "mean bond length": {"bar": "missed, with an error in a change of 2.7% among films, against a bar of 2% and 22% for predicting no change", "least_change_taken_as_resolved": "4%"}, "mean coordination number": {"bar": "missed, with an error in a change of 13% (15% among films), against a bar of 10% and 69% for predicting no change", "least_change_taken_as_resolved": "17%"}}}, "atoms_in_the_cell": {"Hf": 28, "La": 2, "O": 67, "Si": 4}, "density_g_per_cm3": 8.145, "youngs_modulus_gpa": 112.761, "mean_coordination": 6.0, "mean_bond_length_angstrom": 2.086, "formation_energy_ev_per_atom": -3.619, "bulk_modulus_gpa": 114.464, "shear_modulus_gpa": 42.207, "failures": [], "structure_from_the_learned_potential": {"cubic_cell_side_angstrom": 10.987, "positions_angstrom": {"Hf": [[7.996, 5.761, 4.604], [10.324, 8.274, 3.11], [4.828, 2.327, 9.233], [9.574, 1.611, 7.9], [2.485, 6.043, 8.771], [7.669, 9.69, 2.179], [5.181, 7.734, 5.406], [5.122, 7.005, 2.158], [2.059, 9.256, 10.714], [7.425, 0.131, 9.425], [6.683, 7.476, 10.176], [4.845, 10.575, 6.954], [5.007, 10.095, 0.315], [8.462, 10.226, 5.858], [3.256, 1.489, 4.32], [8.111, 3.989, 9.881], [9.013, 5.717, 1.553], [1.42, 6.177, 1.516], [8.995, 2.552, 2.321], [10.166, 10.676, 0.167], [5.907, 5.041, 7.308], [4.428, 4.83, 10.927], [10.85, 4.708, 7.261], [10.834, 2.105, 5.013], [2.637, 5.341, 5.251], [5.621, 3.969, 3.621], [2.659, 8.757, 3.226], [8.456, 7.039, 7.522]], "La": [[1.639, 8.651, 6.623], [1.17, 2.678, 10.284]], "O": [[5.372, 1.168, 0.286], [1.139, 8.309, 1.728], [10.133, 0.488, 6.169], [2.661, 10.672, 7.35], [10.438, 3.626, 3.419], [4.593, 0.984, 5.661], [7.678, 5.933, 0.084], [10.672, 6.334, 2.685], [4.557, 2.111, 2.783], [8.712, 9.579, 3.932], [6.432, 7.001, 8.31], [3.47, 3.105, 10.653], [8.039, 4.532, 2.962], [1.299, 4.431, 8.697], [7.925, 10.813, 0.493], [1.756, 1.538, 5.852], [3.041, 2.068, 8.306], [6.926, 2.393, 2.281], [1.814, 5.042, 3.35], [8.659, 7.89, 9.554], [1.519, 2.302, 3.417], [9.143, 3.899, 0.666], [9.487, 0.046, 9.332], [8.376, 7.175, 3.024], [3.606, 10.248, 9.998], [2.214, 8.008, 9.056], [0.618, 1.366, 8.229], [3.907, 3.776, 4.62], [9.796, 3.065, 6.425], [2.863, 10.655, 3.755], [6.385, 9.624, 5.941], [5.956, 10.851, 2.323], [10.423, 6.602, 8.447], [6.441, 8.435, 1.265], [10.108, 1.468, 1.064], [3.174, 6.847, 2.239], [9.946, 3.431, 8.931], [7.79, 2.078, 9.42], [9.229, 8.731, 6.779], [2.848, 7.365, 4.789], [4.987, 6.832, 0.052], [5.539, 3.197, 7.647], [7.901, 5.025, 8.148], [9.466, 5.891, 6.027], [2.464, 5.783, 10.814], [5.043, 4.848, 1.863], [5.877, 6.101, 3.821], [4.829, 8.489, 3.572], [3.518, 9.214, 1.299], [10.501, 6.448, 0.137], [4.452, 5.927, 6.203], [9.319, 1.378, 3.867], [6.747, 4.297, 5.353], [5.522, 0.536, 8.612], [4.053, 8.723, 6.697], [0.756, 8.862, 4.326], [0.972, 4.057, 1.293], [7.878, 0.428, 7.411], [1.65, 6.245, 6.884], [6.044, 3.824, 10.244], [1.036, 4.077, 5.733], [7.064, 6.961, 5.944], [1.15, 0.027, 10.972], [9.582, 9.231, 1.514], [4.303, 5.289, 8.823], [0.01, 8.83, 10.145], [6.274, 9.432, 9.842]], "Si": [[10.223, 7.441, 9.859], [0.986, 3.721, 2.872], [2.028, 1.169, 7.434], [5.711, 1.415, 1.884]]}}, "structure_relaxed_by_dft": {"cubic_cell_side_angstrom": 10.961, "positions_angstrom": {"Hf": [[7.979, 5.766, 4.581], [10.319, 8.265, 3.114], [4.824, 2.322, 9.2], [9.536, 1.614, 7.876], [2.494, 6.009, 8.754], [7.66, 9.615, 2.187], [5.161, 7.712, 5.396], [5.124, 6.981, 2.148], [2.059, 9.251, 10.683], [7.412, 0.128, 9.412], [6.64, 7.457, 10.128], [4.801, 10.525, 6.973], [5.002, 10.069, 0.313], [8.43, 10.219, 5.841], [3.256, 1.505, 4.327], [8.091, 3.987, 9.854], [8.982, 5.716, 1.534], [1.42, 6.168, 1.512], [8.972, 2.555, 2.319], [10.137, 10.656, 0.172], [5.908, 5.011, 7.282], [4.41, 4.791, 10.919], [10.816, 4.698, 7.244], [10.807, 2.105, 4.998], [2.643, 5.324, 5.235], [5.636, 3.95, 3.609], [2.669, 8.749, 3.216], [8.431, 7.038, 7.494]], "La": [[1.602, 8.611, 6.629], [1.163, 2.658, 10.277]], "O": [[5.377, 1.163, 0.293], [1.13, 8.297, 1.739], [10.102, 0.497, 6.155], [2.627, 10.638, 7.348], [10.401, 3.622, 3.429], [4.574, 0.961, 5.673], [7.664, 5.929, 0.06], [10.628, 6.321, 2.687], [4.545, 2.093, 2.783], [8.716, 9.535, 3.936], [6.396, 6.983, 8.262], [3.459, 3.063, 10.649], [8.014, 4.53, 2.947], [1.289, 4.417, 8.673], [7.911, 10.755, 0.493], [1.745, 1.534, 5.836], [3.043, 2.073, 8.267], [6.907, 2.401, 2.3], [1.816, 5.039, 3.339], [8.627, 7.878, 9.524], [1.51, 2.297, 3.411], [9.11, 3.892, 0.663], [9.475, 0.064, 9.311], [8.309, 7.195, 2.968], [3.606, 10.229, 9.953], [2.203, 7.971, 9.053], [0.606, 1.375, 8.214], [3.905, 3.756, 4.611], [9.769, 3.072, 6.405], [2.88, 10.647, 3.73], [6.353, 9.582, 5.95], [5.98, 10.818, 2.334], [10.403, 6.602, 8.414], [6.401, 8.418, 1.221], [10.094, 1.478, 1.06], [3.174, 6.839, 2.217], [9.908, 3.428, 8.911], [7.757, 2.075, 9.409], [9.224, 8.731, 6.757], [2.867, 7.339, 4.766], [4.96, 6.793, 0.037], [5.57, 3.161, 7.614], [7.899, 5.029, 8.114], [9.455, 5.899, 6.001], [2.454, 5.738, 10.792], [5.043, 4.835, 1.869], [5.862, 6.086, 3.824], [4.835, 8.472, 3.55], [3.502, 9.202, 1.286], [10.476, 6.449, 0.135], [4.445, 5.899, 6.194], [9.272, 1.365, 3.858], [6.753, 4.295, 5.34], [5.517, 0.538, 8.594], [4.014, 8.678, 6.693], [0.781, 8.845, 4.33], [0.94, 4.058, 1.295], [7.858, 0.418, 7.402], [1.662, 6.228, 6.869], [6.034, 3.821, 10.225], [1.035, 4.069, 5.713], [7.058, 6.959, 5.92], [1.149, 0.049, 10.944], [9.575, 9.215, 1.52], [4.299, 5.219, 8.803], [0.005, 8.833, 10.112], [6.247, 9.407, 9.791]], "Si": [[10.197, 7.439, 9.827], [0.975, 3.72, 2.874], [2.012, 1.172, 7.419], [5.708, 1.402, 1.893]]}}, "run_times": ["melt and quench on the learned potential PET-MAD-S 1.6 (with VASP's single points, to correct its pressure), 6 runs (98 to 101 atoms): 5,110 to 6,016 s each on 4 vCPUs (AMD EPYC).", "r²SCAN+rVV10 relaxation in VASP, 6 runs (98 to 101 atoms): 539 to 3,450 s each on 16 vCPUs (AMD EPYC, Intel Xeon).", "r²SCAN response to a field in VASP, 4 runs (98 to 101 atoms): 2,064 to 3,236 s each on 16 vCPUs (AMD EPYC).", "r²SCAN+rVV10 force constants in VASP, 4 runs (98 to 101 atoms): 621 to 911 s each on 16 vCPUs (AMD EPYC, Intel Xeon).", "r²SCAN+rVV10 elastic constants in VASP, 6 runs (98 to 101 atoms): 1,105 to 1,904 s each on 16 vCPUs (AMD EPYC).", "HSE06 levels in VASP, 4 runs (98 to 101 atoms): 326 to 428 s each on 16 vCPUs (AMD EPYC).", "r²SCAN optical spectrum in VASP, 4 runs (98 to 101 atoms): 695 to 950 s each on 16 vCPUs (AMD EPYC, Intel Xeon)."]}